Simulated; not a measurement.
{"material": "amorphous SiO₂/largely crystalline HfO₂ with an oxide layer of 75% Ti and 25% Eu", "family": "dipole layers between amorphous silica and largely crystalline hafnia", "design": {"dopant": "Eu", "codopant": "Ti", "share": 75}, "added_cations_1e14_per_cm2": {"Eu": 1.81, "Ti": 5.44}, "method": "Learned potentials made this structure. NEP89 quenched the two films, and PET-MAD relaxed them, and then, with every mass set to 25 u, melted the middle of the stack at 5000 K, held it at 3200 K for 4.5 ps, cooled it to 1400 K in 9 ps and then to 100 K, and relaxed it. r²SCAN in VASP at 420 eV (PAW, Γ point, dipole correction) then relaxed it for up to 12 steps, towards 0.12 eV/Å. Atoms tagged 0 stayed where the potentials put them, and those tagged 2 moved as one body. A threshold shift is the vacuum step of a blank, which is the same stack with a layer of HfO₂, less this stack's. The learned potential is poor for open 4f shells, so it melted Y in place of Eu, and only the DFT relaxation tells the two apart. There Eu is trivalent, with its 4f electrons held in the core, so their levels are left out of the gap. Our DFT code has no PAW file of Eu, Gd or Yb with 4f in the core, so VASP calculated these cells. The undoped ones are our DFT code's.", "check_against_measurements": "This method missed its check: for six elements, differences between mean shifts were 0.32 V off, where 0.25 was allowed and predicting no change gives 0.44. That supports a large change's direction, and not its size. The other quantities are unchecked. No measured shift was compared for Eu. Measured with Ti alone, in other stacks: about +0.25 V for 1 nm of its oxide (Maeng et al., Applied Physics Letters 96, 082905, 2010).", "limits": "There is no silicon channel, gate metal or fixed charge, and the layer was put at the interface by hand. The potentials have no explicit long-range electrostatics. PET-MAD's energies favour large dipoles more than r²SCAN's do, so it probably exaggerates differences between layers. The slab's free faces can set its gap. The melt's height is fixed by an assumed volume for each oxide, which the added thickness mostly repeats.", "note": "This is one small glass. Its step scatters from glass to glass by 0.6 to 1.2 V, depending on the layer, so only the mean of many is a prediction. A state's shares are of its weight inside VASP's PAW spheres, and another division would give other shares.", "zero_of_the_shifts": "The blank only adds HfO₂ to HfO₂, which should shift nothing, yet its vacuum step lies 0.26 ± 0.05 V from that of the stack with no layer, for an unknown cause. So the zero of these shifts is unsure by about that much, and those from the blank were mostly more negative than the measured ones. This layer's mean shift is negative from the blank and positive from the stack with no layer, so the calculation doesn't show which way it moves a threshold.", "threshold_shift_of_all_cells_V": {"mean": -0.197, "standard_error": 0.057, "cells": 125, "mean_from_the_stack_with_no_layer": 0.061}, "r2SCAN": {"vacuum_step_hafnia_less_silica_eV": -0.118, "slab_gap_eV": 2.706, "highest_filled_state_shares": {"O": 0.93, "Si": 0.0, "Hf": 0.05, "Ti": 0.02, "Eu": 0.0}, "lowest_empty_state_shares": {"O": 0.1, "Si": 0.01, "Hf": 0.02, "Ti": 0.87, "Eu": 0.0}, "threshold_shift_V": -1.251, "largest_force_left_eV_per_angstrom": 0.065, "dopants": {"Eu": {"effective_coordination_number": 6.02, "oxygen_bond_angstrom": 2.376, "share_of_its_oxygens_on_Si": 0.33, "share_of_its_oxygens_on_Hf": 0.75}, "Ti": {"effective_coordination_number": 4.15, "oxygen_bond_angstrom": 1.862, "share_of_its_oxygens_on_Si": 0.3, "share_of_its_oxygens_on_Hf": 0.74}}, "Si_O_Si_bridges": 41, "oxygens_on_one_Si": 14, "O_O_bonds": 0}, "structure_from_the_learned_potentials": {"cell_angstrom": [10.5, 10.5, 29.0], "elements": "O O Si O O O O Si Si O O Si O O O Si O O Si Si Si O O Si O O O Si O O Si Si O O O O O Si Si O O O Si Si O O Si O O Si O O O O O O O O O Si O Si Si O O O O Si Si O O Si Hf O O O Hf Hf O O O Hf O Hf O Hf Hf O O Hf Hf O O O O Hf O O O O Hf Hf O Hf Hf O O O O O O O O O Hf Hf Hf Hf O O O O O Hf O O Hf O O O O Hf O O O Hf Hf O O O Hf O O O O O O O Ti O O Ti Eu O Ti O Ti O O Eu Ti O O O O Ti O", "tags": "10001011101011000110110111110011001110110101000100010101111001010000100011221212111121222222212221121212211211221112122212211111111212221122122111111111111111111111111", "positions_angstrom": [[10.203, 3.489, 10.377], [0.514, 7.755, 8.2], [7.578, 5.099, 6.239], [5.448, 2.96, 7.593], [9.985, 1.32, 11.89], [6.96, 9.418, 6.022], [1.483, 10.24, 13.282], [9.232, 4.758, 10.746], [2.677, 0.527, 9.695], [1.35, 4.02, 5.654], [3.8, 3.6, 13.084], [0.034, 3.964, 6.639], [1.353, 1.427, 9.986], [3.643, 8.868, 13.315], [3.249, 5.728, 5.885], [6.077, 6.374, 8.493], [7.47, 6.648, 5.665], [9.852, 6.049, 9.947], [0.508, 2.288, 11.073], [3.808, 7.034, 6.649], [6.518, 3.398, 10.518], [7.74, 4.435, 10.216], [5.039, 7.69, 5.82], [5.879, 0.273, 14.491], [2.251, 6.147, 12.417], [7.708, 10.033, 10.584], [7.261, 2.016, 10.139], [5.542, 7.029, 11.385], [6.71, 7.757, 7.926], [0.316, 5.029, 7.83], [7.839, 0.688, 9.452], [2.582, 9.532, 12.289], [4.504, 6.445, 8.023], [2.979, 3.756, 7.726], [7.087, 3.976, 14.492], [3.219, 0.03, 11.163], [8.678, 9.46, 12.893], [4.164, 3.02, 8.55], [1.914, 6.241, 14.007], [6.24, 3.49, 12.101], [4.05, 3.232, 5.402], [1.938, 6.242, 9.74], [5.555, 2.891, 5.987], [2.288, 3.333, 13.496], [9.461, 0.794, 8.833], [3.743, 1.508, 8.958], [9.966, 0.881, 7.303], [6.354, 8.272, 12.046], [0.534, 10.145, 6.991], [2.902, 4.169, 6.135], [2.411, 9.718, 8.73], [6.239, 6.409, 10.102], [6.595, 4.036, 5.475], [5.933, 9.182, 14.969], [0.008, 2.388, 7.027], [6.287, 0.191, 12.885], [8.567, 6.448, 14.863], [4.036, 7.336, 10.93], [1.752, 8.435, 11.388], [0.559, 6.25, 8.841], [9.084, 4.483, 6.073], [7.272, 9.66, 12.095], [1.488, 8.949, 7.644], [5.01, 3.674, 9.842], [8.576, 0.774, 6.493], [6.12, 1.372, 5.812], [6.996, 5.216, 7.774], [7.029, 0.372, 6.748], [2.451, 7.005, 11.067], [2.605, 8.134, 6.759], [6.599, 0.377, 8.372], [6.583, 7.89, 6.301], [0.862, 3.567, 16.181], [5.656, 1.525, 19.316], [6.585, 5.443, 23.59], [1.666, 0.195, 21.784], [8.736, 3.458, 18.975], [2.777, 8.942, 22.066], [6.928, 10.338, 17.471], [9.442, 3.693, 21.585], [8.468, 5.357, 19.852], [4.458, 7.658, 19.348], [0.662, 1.026, 19.577], [5.022, 3.555, 19.422], [4.142, 1.945, 23.554], [4.134, 0.208, 19.462], [0.19, 0.192, 23.171], [4.196, 0.196, 21.59], [9.391, 1.944, 23.545], [2.78, 1.945, 22.075], [8.026, 5.442, 22.062], [9.389, 5.448, 23.541], [6.586, 8.938, 23.59], [3.149, 2.107, 19.887], [1.333, 1.943, 23.598], [5.441, 0.189, 23.175], [4.193, 3.692, 21.591], [0.719, 7.183, 14.444], [0.825, 9.191, 16.561], [6.912, 3.69, 21.783], [8.714, 0.457, 16.441], [5.44, 7.19, 23.168], [10.096, 6.429, 17.529], [5.44, 3.691, 23.176], [8.028, 1.942, 22.068], [6.77, 3.799, 18.454], [2.216, 5.498, 19.875], [1.663, 3.693, 21.785], [8.218, 8.871, 20.034], [4.909, 8.738, 17.673], [9.44, 7.192, 21.579], [6.913, 0.191, 21.781], [1.05, 1.714, 16.922], [7.477, 7.455, 17.979], [4.073, 5.473, 16.879], [0.188, 3.693, 23.174], [7.381, 0.065, 19.383], [2.776, 5.444, 22.068], [1.332, 5.445, 23.592], [9.444, 0.196, 21.583], [4.232, 3.466, 17.644], [4.191, 7.19, 21.584], [6.585, 1.939, 23.594], [9.018, 7.178, 19.296], [8.188, 1.865, 19.973], [4.856, 4.341, 15.355], [0.848, 9.712, 18.509], [0.278, 3.602, 18.368], [9.959, 0.73, 14.813], [0.509, 7.876, 19.251], [4.471, 0.876, 14.984], [0.188, 7.192, 23.166], [2.958, 8.984, 19.913], [1.659, 7.193, 21.774], [4.143, 8.94, 23.54], [8.026, 8.941, 22.06], [4.909, 7.592, 14.274], [9.724, 3.946, 15.258], [6.91, 7.192, 21.773], [1.334, 8.939, 23.59], [9.881, 7.597, 15.902], [9.392, 8.943, 23.536], [4.141, 5.445, 23.546], [7.072, 1.112, 15.212], [5.535, 6.866, 16.017], [2.974, 7.13, 17.892], [5.446, 6.136, 12.815], [5.645, 9.347, 19.875], [6.518, 8.462, 16.861], [8.456, 8.962, 15.928], [8.449, 2.351, 17.219], [10.108, 0.086, 13.2], [6.312, 2.88, 16.425], [2.046, 5.018, 16.948], [1.499, 6.242, 18.485], [9.41, 10.285, 18.233], [8.663, 4.849, 14.137], [2.694, 0.309, 17.982], [9.18, 4.976, 12.352], [2.327, 0.354, 15.66], [1.581, 2.147, 18.735], [4.874, 5.679, 18.871], [1.517, 2.914, 12.165], [2.001, 2.373, 14.762], [3.259, 6.572, 14.877], [5.431, 4.283, 13.524], [1.593, 4.65, 14.26]]}, "structure_after_r2SCAN": {"cell_angstrom": [10.5, 10.5, 29.0], "elements": "O O Si O O O O Si Si O O Si O O O Si O O Si Si Si O O Si O O O Si O O Si Si O O O O O Si Si O O O Si Si O O Si O O Si O O O O O O O O O Si O Si Si O O O O Si Si O O Si Hf O O O Hf Hf O O O Hf O Hf O Hf Hf O O Hf Hf O O O O Hf O O O O Hf Hf O Hf Hf O O O O O O O O O Hf Hf Hf Hf O O O O O Hf O O Hf O O O O Hf O O O Hf Hf O O O Hf O O O O O O O Ti O O Ti Eu O Ti O Ti O O Eu Ti O O O O Ti O", "tags": "10001011101011000110110111110011001110110101000100010101111001010000100011221212111121222222212221121212211211221112122212211111111212221122122111111111111111111111111", "positions_angstrom": [[10.184, 3.456, 10.248], [0.514, 7.755, 8.2], [7.578, 5.099, 6.239], [5.448, 2.96, 7.593], [9.948, 1.305, 11.813], [6.96, 9.418, 6.022], [1.497, 10.244, 13.181], [9.234, 4.721, 10.688], [2.686, 0.523, 9.686], [1.35, 4.02, 5.654], [3.784, 3.604, 12.921], [0.034, 3.964, 6.639], [1.35, 1.399, 9.956], [3.658, 8.872, 13.281], [3.249, 5.728, 5.885], [6.077, 6.374, 8.493], [7.47, 6.648, 5.665], [9.849, 6.043, 9.932], [0.471, 2.276, 11.004], [3.808, 7.034, 6.649], [6.531, 3.368, 10.503], [7.738, 4.412, 10.163], [5.039, 7.69, 5.82], [5.977, 0.251, 14.4], [2.3, 6.136, 12.347], [7.735, 9.971, 10.525], [7.274, 1.986, 10.135], [5.552, 7.008, 11.364], [6.71, 7.757, 7.926], [0.316, 5.029, 7.83], [7.85, 0.666, 9.446], [2.607, 9.513, 12.235], [4.504, 6.445, 8.023], [2.979, 3.756, 7.726], [7.082, 3.979, 14.467], [3.26, 0.024, 11.132], [8.706, 9.4, 12.84], [4.164, 3.02, 8.55], [1.952, 6.248, 13.933], [6.294, 3.436, 12.085], [4.05, 3.232, 5.402], [1.959, 6.228, 9.694], [5.555, 2.891, 5.987], [2.281, 3.352, 13.387], [9.461, 0.794, 8.833], [3.743, 1.508, 8.958], [9.966, 0.881, 7.303], [6.38, 8.236, 12.018], [0.534, 10.145, 6.991], [2.902, 4.169, 6.135], [2.411, 9.718, 8.73], [6.251, 6.375, 10.09], [6.595, 4.036, 5.475], [5.967, 9.16, 14.865], [0.008, 2.388, 7.027], [6.327, 0.177, 12.784], [8.627, 6.424, 14.778], [4.068, 7.353, 10.865], [1.778, 8.425, 11.32], [0.559, 6.25, 8.841], [9.084, 4.483, 6.073], [7.308, 9.614, 12.042], [1.488, 8.949, 7.644], [5.02, 3.664, 9.834], [8.576, 0.774, 6.493], [6.12, 1.372, 5.812], [6.996, 5.216, 7.774], [7.029, 0.372, 6.748], [2.489, 7.001, 11.008], [2.605, 8.134, 6.759], [6.599, 0.377, 8.372], [6.583, 7.89, 6.301], [0.914, 3.552, 16.09], [5.748, 1.463, 19.122], [6.719, 5.376, 23.431], [1.8, 0.128, 21.625], [8.823, 3.4, 18.865], [2.911, 8.875, 21.907], [7.03, 10.292, 17.355], [9.577, 3.626, 21.427], [8.589, 5.31, 19.716], [4.586, 7.604, 19.237], [0.751, 0.991, 19.451], [5.117, 3.501, 19.327], [4.277, 1.878, 23.396], [4.248, 0.14, 19.308], [0.325, 0.124, 23.012], [4.33, 0.128, 21.431], [9.526, 1.877, 23.387], [2.914, 1.877, 21.916], [8.161, 5.375, 21.904], [9.524, 5.38, 23.383], [6.72, 8.871, 23.432], [3.268, 2.029, 19.753], [1.468, 1.876, 23.439], [5.576, 0.122, 23.016], [4.328, 3.625, 21.432], [0.76, 7.212, 14.327], [0.875, 9.142, 16.466], [7.046, 3.623, 21.624], [8.818, 0.414, 16.351], [5.574, 7.123, 23.01], [10.189, 6.402, 17.395], [5.575, 3.624, 23.017], [8.163, 1.875, 21.909], [6.866, 3.739, 18.378], [2.358, 5.436, 19.736], [1.797, 3.626, 21.626], [8.323, 8.805, 19.884], [5.0, 8.711, 17.555], [9.575, 7.124, 21.42], [7.047, 0.124, 21.622], [1.159, 1.706, 16.808], [7.599, 7.398, 17.83], [4.145, 5.421, 16.806], [0.322, 3.625, 23.015], [7.474, 0.006, 19.269], [2.911, 5.377, 21.91], [1.467, 5.378, 23.433], [9.579, 0.129, 21.425], [4.297, 3.437, 17.565], [4.325, 7.123, 21.426], [6.72, 1.872, 23.436], [9.125, 7.126, 19.168], [8.284, 1.801, 19.836], [4.808, 4.282, 15.252], [0.946, 9.669, 18.402], [0.355, 3.574, 18.234], [10.054, 0.725, 14.732], [0.613, 7.831, 19.125], [4.62, 0.938, 14.93], [0.322, 7.125, 23.007], [3.082, 8.92, 19.767], [1.794, 7.126, 21.615], [4.277, 8.873, 23.382], [8.161, 8.874, 21.902], [4.938, 7.564, 14.223], [9.76, 3.894, 15.184], [7.045, 7.125, 21.614], [1.469, 8.872, 23.432], [9.936, 7.574, 15.796], [9.526, 8.876, 23.377], [4.275, 5.378, 23.387], [7.22, 1.034, 15.087], [5.606, 6.804, 15.902], [3.109, 7.067, 17.776], [5.431, 6.106, 12.765], [5.761, 9.283, 19.741], [6.624, 8.427, 16.74], [8.529, 8.943, 15.787], [8.551, 2.284, 17.128], [10.122, 0.059, 13.122], [6.332, 2.752, 16.355], [2.131, 4.975, 16.84], [1.602, 6.21, 18.364], [9.516, 10.229, 18.114], [8.68, 4.803, 14.081], [2.761, 0.241, 17.867], [9.218, 4.886, 12.292], [2.407, 0.312, 15.515], [1.681, 2.122, 18.615], [4.992, 5.623, 18.772], [1.453, 2.958, 12.082], [2.035, 2.373, 14.642], [3.29, 6.577, 14.806], [5.415, 4.242, 13.475], [1.613, 4.662, 14.186]]}, "run_times": ["melt and quench of 2 cells with the learned potential PET-MAD, 64 runs (167 atoms): 2,162 to 5,588 s each on 4 vCPUs (AMD EPYC, Intel Xeon).", "r²SCAN relaxation in VASP, 128 runs (167 atoms): 905 to 18,581 s each on 16 vCPUs (AMD EPYC, Intel Xeon).", "HSE06 single point in VASP, 4 runs (167 atoms): 1,545 to 2,309 s each on 16 vCPUs (AMD EPYC)."]}